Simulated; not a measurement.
{"property": "hyperfine couplings of a paramagnetic defect, as ESR and ENDOR would see them", "host": "hafnon, HfSiO₄", "formula": "HfSiO4", "defect": "Co on a site of Hf", "symbol": "Co_Hf", "charge": -3, "spin_S": "1", "method": "Every coupling is calculated by DFT, and not measured, in the plane-wave PAW program VASP 6.6.1 (a patched build), with the tensors as in Szász, Hornos, Marsman and Gali (Phys. Rev. B 88, 075202). Each is under its method's name: the screened hybrid HSE06; DD-PBE0, an unscreened hybrid with a share of 1/ε∞ = 0.269 of exact exchange (with ε∞ from r²SCAN in our DFT code); the meta-GGA r²SCAN; or the GGA PBEsol. With less exact exchange a trapped carrier tends to spread further. The cell has 180 sites, on r²SCAN's lattice from our DFT code, with the Γ point alone, a cutoff of 400 eV and the PAW files Co_pv, Hf_sv, O and Si_GW. The starting structure and the spin came from an earlier search over sites, shapes and spins, in r²SCAN and HSE06 in our DFT code. HSE06 relaxed it at that spin, aiming at forces under 0.05 eV/Å. Each method was then made self-consistent at that one structure and spin, from HSE06's orbitals. The contact term includes VASP's perturbative term for the core's polarisation at Co and O, which VASP finds with a GGA's potential in every method. It leaves out the frozen core's polarisation at Hf and Si. No quadrupole coupling is given for Hf, as the field gradient there depends too much on the PAW file or on spin–orbit coupling. No zero-field splitting is given, since this method can't give one for spins on heavier atoms or on separate anions. The calculation is scalar-relativistic, with no spin–orbit coupling, and so has no g shift and no orbital term. It has no vibrations either. Nuclear spins, moments and abundances are from EasySpin's table, after Stone (IAEA INDC(NDS)-0658 and 0650).", "lab_check": "For transition-metal guests' own nuclei, the method missed its check against 28 measured couplings: HSE06's median error in a coupling's size was 39%, with 8 within 30%. DD-PBE0's was 39%, r²SCAN's 51% and PBEsol's 48%. Even the 16 d³ and d⁵ ions of V to Fe, which have little orbital moment, were all too small in size in HSE06, by 30 to 57%. The 5 d⁷ and d⁸ ions of Co, Ni and Cu, whose orbital term is left out, were all too large, by 15 to 216%. For nuclei other than transition-metal guests' own, the method passed its check against 73 measured couplings of 45 centres: HSE06's median error in a coupling's size was 7%, with 65 within 30%. DD-PBE0's was 7%, r²SCAN's 10% and PBEsol's 19%. HSE06's median error in 16 measured quadrupole couplings' sizes was 8%, and 58 of 71 centres had the point group of their source's model. Signs weren't checked, and many of the measured values were read from abstracts or from others' tables. Another 8 measured centres have no finished calculation.", "known_error": "In tests in HSE06 on a few centres, the largest coupling of the atom with the most spin changed by up to 7% in a cell twice as large (5 centres, in SiC, AlN, Si₃N₄ and HfO₂), by up to 3% with a higher cutoff and finer grids (9 centres), and by under 1% when relaxed further (10). In the first two of those tests, weaker couplings changed by up to 11% and 6%. All of those were at the Γ point. For five more centres in smaller cells of InGaZnO₄, In₂O₃ and ZnO, three of them at a mean-value point, the higher cutoff and finer grids changed none by over 4%. In narrower gaps the spin reaches further, and the errors are larger: for Se⁺ in Si, in PBEsol, 512 sites on a mesh changed the nearest Si's coupling by about 20%, and a weaker one by over a factor of two. Each PAW file was tested on a few small radicals or free ions, against all-electron X2C in PySCF in the same functional, with the coupling's operator by our own code. Each isotope below has VASP's error in a for the worst test with s-like spin, and for the worst with pure p or d spin, whose a comes from polarisation alone, where there was such a test. Those errors are percentages of the all-electron HSE06 value, and a positive one lies on the side away from zero. With p or d spin, much of r²SCAN's and PBEsol's difference from HSE06 in a is this error in the core's treatment, so b and the atoms' spins compare the functionals more fairly. The field gradients weren't tested in that way. Quadrupole couplings of B, Zn, Ga, Ge and In may be somewhat off. Searching 47 defects again, with three times the random moves, found a state that was over 0.1 eV lower at 5 of their 154 stable charges (3%), all in oxides.", "definitions": "Couplings are for H = S·A·I, with the state's whole spin S, and include the sign of the isotope's magnetic moment. The isotropic part a is the contact term. The axial part b is half of the dipolar principal value of largest size, so an axial tensor has a + 2b along its axis and a − b across it. At g = 2, 28.0 MHz splits a line by 1 mT. Vzz is the electric field gradient's principal value of largest size, and η is |Vxx − Vyy|/|Vzz|. In the methods other than HSE06, b and Vzz are from the principal values whose axes lie nearest to HSE06's. An atom's spin is the net spin, in electrons, of all the space that is nearer to it than to any other atom, so a vacancy's is shared among its neighbours. The parts by angular momentum are those within its PAW sphere, which misses much of a diffuse orbital and can take in some of a neighbour's. Places are in Å from the defect's middle. They and the axes are in the Cartesian frame of the primitive cell below. A small v is a vacancy.", "notes": ["Spin lies in the d shell of Co. Except in high-spin d⁵ and octahedral d³, the missing orbital term can change its couplings by up to a factor of three, or even their sign."], "structure_in_HSE06": {"in_words": "One Co lies 0.37 Å from an 8-fold site of Hf, with 6 O at 2.15 to 2.28 Å and 1 Si at 2.64 Å.", "atoms_as_element_x_y_z_spin": ["Co 0.00 0.00 0.00 1.96", "O 0.00 -2.15 0.00 0.01", "O -0.01 2.15 0.00 0.01", "O 1.35 0.00 -1.79 0.01", "O -1.36 0.00 -1.79 0.01", "O 2.15 0.00 0.73 0.01", "O -2.16 0.00 0.73 0.01", "Si -0.01 0.00 -2.64 -0.01", "O 0.00 1.34 2.52 0.00", "O -0.01 -1.34 2.52 0.00"]}, "spin_on_all_atoms_by_element": {"HSE06": {"Co": 1.96, "Hf": -0.01, "O": 0.06, "Si": 0.0}, "DD-PBE0": {"Co": 1.95, "Hf": -0.01, "O": 0.06, "Si": 0.0}, "r²SCAN": {"Co": 1.99, "Hf": -0.04, "O": 0.07, "Si": -0.01}, "PBEsol": {"Co": 1.99, "Hf": -0.06, "O": 0.08, "Si": -0.01}}, "isotopes": {"⁵⁹Co": {"I": "7/2", "γ/2π_MHz/T": 10.077, "Q_barn": 0.42, "natural_abundance_percent": 100.0, "tests_on_radicals": {"with pure d spin": {"all_electron_a_in_HSE06_MHz": -307, "VASP's_error_percent": {"HSE06": 6, "r²SCAN": 34, "PBEsol": 7}}}}, "¹⁷O": {"I": "5/2", "γ/2π_MHz/T": -5.774, "Q_barn": -0.0256, "natural_abundance_percent": 0.038, "tests_on_radicals": {"with s-like spin": {"all_electron_a_in_HSE06_MHz": -275, "VASP's_error_percent": {"HSE06": 3, "r²SCAN": 15, "PBEsol": 6}}, "with pure p spin": {"all_electron_a_in_HSE06_MHz": -58.8, "VASP's_error_percent": {"HSE06": 5, "r²SCAN": 69, "PBEsol": 19}}, "VASP's_error_in_b_in_HSE06_percent": 2}}, "²⁹Si": {"I": "1/2", "γ/2π_MHz/T": -8.465, "natural_abundance_percent": 4.6832, "tests_on_radicals": {"with s-like spin": {"all_electron_a_in_HSE06_MHz": -416, "VASP's_error_percent": {"HSE06": 1, "r²SCAN": -5, "PBEsol": 2}}, "with pure p spin": {"all_electron_a_in_HSE06_MHz": -145, "VASP's_error_percent": {"HSE06": 3, "r²SCAN": -15, "PBEsol": 8}}, "VASP's_error_in_b_in_HSE06_percent": -1}}, "¹⁷⁷Hf": {"I": "7/2", "γ/2π_MHz/T": 1.728, "Q_barn": 3.37, "natural_abundance_percent": 18.6, "tests_on_radicals": {"with pure d spin": "none", "with s-like spin": {"all_electron_a_in_HSE06_MHz": 511, "VASP's_error_percent": {"HSE06": 10, "r²SCAN": 10, "PBEsol": 12}}, "VASP's_error_in_b_in_HSE06_percent": -7}}}, "about_the_shells": "No symmetry was imposed on the runs. The approximate point group has those of the crystal's operations that keep the nearby atoms within 0.07 Å (0.2 Å in a flexible network, if its bonds match), and the main spins and their couplings within 15%, in HSE06 or on a mesh if one was run. Spins and tensors are averaged over it, since the supercell and its k-point often have less symmetry than the defect. Where they split like nuclei by more than that, the group found is too low. A shell is the nuclei of one element that lie about as far from the defect's middle and whose principal values match within about 5% of the largest, by symmetry or by chance. Its values are their mean, and its place, neighbours and axis are those of one of them. Only the defect's own atoms, those with the most spin and the most strongly coupled are given, and none that lies nearly as close to the defect's image in the next cell. The values are for one frozen structure, whose spin can be gathered on fewer atoms than ESR finds. A real centre that hops or tunnels between like distortions shows their average, and one on another of the host's sites may differ.", "approximate_point_group": "C2v", "shells": [{"nucleus": "⁵⁹Co", "count": 1, "role": "the defect's own and the one with the most spin in HSE06", "place_Å": "0.00 0.00 0.00", "neighbours": "6 O at 2.15 to 2.28 Å", "spin_on_each_atom": {"HSE06": 1.956, "DD-PBE0": 1.954, "r²SCAN": 1.986, "PBEsol": 1.988}, "spin_in_its_sphere_in_HSE06": {"s": 0.004, "p": 0.005, "d": 1.947}, "isotropic_a_MHz": {"HSE06": -198, "DD-PBE0": -199, "r²SCAN": -184, "PBEsol": -183}, "core's_part_of_a_in_HSE06_MHz": -244, "axial_b_MHz": {"HSE06": 17.1, "DD-PBE0": 17.0, "r²SCAN": 13.0, "PBEsol": 18.8}, "principal_values_in_HSE06_MHz": [-230, -200, -164], "quadrupole_coupling_eQVzz/h_MHz": {"HSE06": -42.8, "DD-PBE0": -42.7, "r²SCAN": -41.5, "PBEsol": -40.5}, "η_in_HSE06": 0.43}, {"nucleus": "¹⁷O", "count": 2, "place_Å": "0.00 -2.15 0.00", "from_the_nearest_atom_with_the_most_spin_Å": 2.15, "neighbours": "1 Si at 1.60 Å, 1 Hf at 2.10 Å and 1 Co at 2.15 Å", "spin_on_each_atom": {"HSE06": 0.009, "DD-PBE0": 0.008, "r²SCAN": 0.011, "PBEsol": 0.014}, "spin_in_its_sphere_in_HSE06": {"s": 0.003, "p": 0.005}, "isotropic_a_MHz": {"HSE06": -15.7, "DD-PBE0": -15.6, "r²SCAN": -16.4, "PBEsol": -17.9}, "core's_part_of_a_in_HSE06_MHz": 0.2, "axial_b_MHz": {"HSE06": -1.47, "DD-PBE0": -1.46, "r²SCAN": -1.54, "PBEsol": -1.8}, "principal_values_in_HSE06_MHz": [-18.7, -14.4, -14.2], "axis_of_b_in_HSE06": "0.00 1.00 -0.01", "quadrupole_coupling_eQVzz/h_MHz": {"HSE06": -2.51, "DD-PBE0": -2.52, "r²SCAN": -2.33, "PBEsol": -2.17}, "η_in_HSE06": 0.76}, {"nucleus": "¹⁷O", "count": 2, "place_Å": "-1.36 0.00 -1.79", "from_the_nearest_atom_with_the_most_spin_Å": 2.25, "neighbours": "1 Si at 1.60 Å, 1 Hf at 2.00 Å and 1 Co at 2.25 Å", "spin_on_each_atom": {"HSE06": 0.011, "DD-PBE0": 0.011, "r²SCAN": 0.014, "PBEsol": 0.018}, "spin_in_its_sphere_in_HSE06": {"s": 0.002, "p": 0.009}, "isotropic_a_MHz": {"HSE06": -10.0, "DD-PBE0": -10.1, "r²SCAN": -10.6, "PBEsol": -10.2}, "core's_part_of_a_in_HSE06_MHz": 0.74, "axial_b_MHz": {"HSE06": -2.1, "DD-PBE0": -2.09, "r²SCAN": -2.28, "PBEsol": -2.64}, "principal_values_in_HSE06_MHz": [-14.2, -7.97, -7.82], "axis_of_b_in_HSE06": "0.52 0.00 0.85", "quadrupole_coupling_eQVzz/h_MHz": {"HSE06": -3.61, "DD-PBE0": -3.62, "r²SCAN": -3.31, "PBEsol": -3.04}, "η_in_HSE06": 0.11}, {"nucleus": "¹⁷O", "count": 2, "place_Å": "2.15 0.00 0.73", "from_the_nearest_atom_with_the_most_spin_Å": 2.27, "neighbours": "1 Si at 1.59 Å, 1 Hf at 2.11 Å and 1 Co at 2.27 Å", "spin_on_each_atom": {"HSE06": 0.01, "DD-PBE0": 0.01, "r²SCAN": 0.012, "PBEsol": 0.015}, "spin_in_its_sphere_in_HSE06": {"s": 0.002, "p": 0.005}, "isotropic_a_MHz": {"HSE06": -11.1, "DD-PBE0": -11.0, "r²SCAN": -12.3, "PBEsol": -13.7}, "core's_part_of_a_in_HSE06_MHz": 0.23, "axial_b_MHz": {"HSE06": -1.26, "DD-PBE0": -1.25, "r²SCAN": -1.34, "PBEsol": -1.5}, "principal_values_in_HSE06_MHz": [-13.6, -9.87, -9.74], "axis_of_b_in_HSE06": "0.98 0.00 0.19", "quadrupole_coupling_eQVzz/h_MHz": {"HSE06": -2.82, "DD-PBE0": -2.83, "r²SCAN": -2.66, "PBEsol": -2.56}, "η_in_HSE06": 0.44}, {"nucleus": "²⁹Si", "count": 2, "place_Å": "-0.01 -3.29 -1.12", "from_the_nearest_atom_with_the_most_spin_Å": 3.48, "neighbours": "4 O at 1.60 to 1.64 Å", "spin_on_each_atom": {"HSE06": 0.001, "DD-PBE0": 0.001, "r²SCAN": 0.001, "PBEsol": 0.001}, "isotropic_a_MHz": {"HSE06": -1.63, "DD-PBE0": -1.58, "r²SCAN": -1.83, "PBEsol": -2.25}, "axial_b_MHz": {"HSE06": -0.39, "DD-PBE0": -0.39, "r²SCAN": -0.41, "PBEsol": -0.44}, "principal_values_in_HSE06_MHz": [-2.41, -1.42, -1.05], "axis_of_b_in_HSE06": "0.00 0.84 0.54"}, {"nucleus": "¹⁷O", "count": 2, "place_Å": "0.00 4.57 -0.11", "from_the_nearest_atom_with_the_most_spin_Å": 4.57, "neighbours": "1 Si at 1.63 Å and 2 Hf at 2.05 to 2.38 Å", "spin_on_each_atom": {"HSE06": 0.001, "DD-PBE0": 0.001, "r²SCAN": 0.002, "PBEsol": 0.002}, "spin_in_its_sphere_in_HSE06": {"p": 0.001}, "isotropic_a_MHz": {"HSE06": -1.34, "DD-PBE0": -1.29, "r²SCAN": -1.68, "PBEsol": -1.98}, "core's_part_of_a_in_HSE06_MHz": 0.04, "axial_b_MHz": {"HSE06": -0.2, "DD-PBE0": -0.2, "r²SCAN": -0.2, "PBEsol": -0.24}, "principal_values_in_HSE06_MHz": [-1.73, -1.16, -1.13], "axis_of_b_in_HSE06": "0.00 1.00 -0.05", "quadrupole_coupling_eQVzz/h_MHz": {"HSE06": -2.92, "DD-PBE0": -2.92, "r²SCAN": -2.74, "PBEsol": -2.63}, "η_in_HSE06": 0.53}, {"nucleus": "²⁹Si", "count": 2, "place_Å": "3.28 0.00 1.85", "from_the_nearest_atom_with_the_most_spin_Å": 3.77, "neighbours": "4 O at 1.59 to 1.64 Å", "spin_on_each_atom": {"HSE06": 0.0, "DD-PBE0": 0.0, "r²SCAN": 0.0, "PBEsol": 0.0}, "isotropic_a_MHz": {"HSE06": -0.83, "DD-PBE0": -0.83, "r²SCAN": -0.97, "PBEsol": -1.44}, "axial_b_MHz": {"HSE06": -0.33, "DD-PBE0": -0.33, "r²SCAN": -0.34, "PBEsol": -0.37}, "principal_values_in_HSE06_MHz": [-1.48, -0.6, -0.4], "axis_of_b_in_HSE06": "0.73 0.00 0.68"}, {"nucleus": "¹⁷⁷Hf", "count": 2, "place_Å": "3.22 0.00 -1.08", "from_the_nearest_atom_with_the_most_spin_Å": 3.4, "neighbours": "8 O at 2.00 to 2.36 Å", "spin_on_each_atom": {"HSE06": -0.005, "DD-PBE0": -0.004, "r²SCAN": -0.013, "PBEsol": -0.017}, "spin_in_its_sphere_in_HSE06": {"d": -0.005}, "isotropic_a_MHz": {"HSE06": -0.91, "DD-PBE0": -0.92, "r²SCAN": 0.24, "PBEsol": -1.02}, "axial_b_MHz": {"HSE06": 0.13, "DD-PBE0": 0.13, "r²SCAN": 0.2, "PBEsol": 0.31}, "principal_values_in_HSE06_MHz": [-1.09, -1.0, -0.65], "axis_of_b_in_HSE06": "0.76 0.00 -0.65"}], "agreement_between_methods": {"about": "Each is against HSE06. The overlap is 1 − Σ|s − s′|/Σ(|s| + |s′|) over all atoms, and is 1 where their spins are the same. The counts and the mean are over the shells above that have a principal value of 5 MHz or more in HSE06, and the mean is of the changes' sizes, in the principal value whose axis lies nearest to that of HSE06's largest. DD-PBE0 has nearly HSE06's share of exact exchange in this host, so their agreement is little test.", "DD-PBE0": {"overlap_of_the_atoms'_spins": 1.0, "shells_with_the_same_sign_of_a": "4 of 4", "same_strongest_shell": true, "mean_change_in_the_largest_principal_value_percent": 1}, "r²SCAN": {"overlap_of_the_atoms'_spins": 0.98, "shells_with_the_same_sign_of_a": "4 of 4", "same_strongest_shell": true, "mean_change_in_the_largest_principal_value_percent": 7}, "PBEsol": {"overlap_of_the_atoms'_spins": 0.97, "shells_with_the_same_sign_of_a": "4 of 4", "same_strongest_shell": true, "mean_change_in_the_largest_principal_value_percent": 13}}, "host_crystal": {"space_group": "I4_1/amd", "primitive_cell_Å": ["3.2906 3.2906 2.9854", "-3.2906 -3.2906 2.9854", "3.2906 -3.2906 -2.9854"], "supercell_matrix": [[3, 1, 1], [-1, 0, 2], [-2, -3, -2]], "nearest_image_Å": 13.7}, "run_times": ["a rough start in PBEsol or PBEsol+U, an HSE06 relaxation, and the couplings in HSE06 and then in the three other methods, in VASP (180 atoms): 25,643 s on 16 vCPUs (AMD EPYC)."]}